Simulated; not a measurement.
{"formula": "FeIr3", "space_group": "Pm-3m", "property": "dilute substitutional solute", "of": {"solute": "Al"}, "method": {"name": "r²SCAN supercell, relaxed in a fixed cell and corrected for its strain", "program": "dft", "known_error": "In pure non-magnetic metals, plain r²SCAN missed 22 measured heats of solution by 0.13 eV on average and up to 0.5, 32 changes of volume by 0.6 Å³ and up to 3.8, with transition metals' the worst, and 18 bindings with a vacancy by 0.07 eV and up to 0.2, and all three heats at saturation were 0.3 to 0.7 eV too high; no compound was checked; no magnet was checked in this functional."}, "notes": ["One atom of Al took the place of one of Fe or Ir in an antiferromagnetic supercell of 64 atoms that repeats every 10.7 Å, and the atoms were relaxed in the fixed cell. Each of three unlike sites was calculated.", "The values leave out spin–orbit coupling.", "The remaining notes are on the crystal's structure and ground state.", "A real form can lie above another if it is made at high pressure or temperature. DFT can also misrank two forms, as r²SCAN puts rutile above anatase, and hcp Co above bcc.", "r²SCAN puts the magnetic metals Cr, Fe and Co too low in energy beside many of their compounds, so one that has been made can seem unstable, most of all where that element is among its competing phases.", "r²SCAN can give a metal moments that are too large, or that the real one lacks, and can choose the wrong order."], "caution": "The crystal's structure or ground state is in some doubt; see the notes after the results.", "values": {"replaces": "Fe", "heat_of_solution_from_its_element_eV": -1.56, "chemical_potential_of_the_replaced_atom_for_that_heat_from_its_element_eV": -0.37, "heat_of_solution_at_saturation_eV": 0.54, "change_of_volume_Å3_per_solute_atom": 1.1}, "structure": {"cell": {"a": 3.806}, "sites": [["Fe", "1a", 0, 0, 0], ["Ir", "3c", 0, 0.5, 0.5]], "relaxed_in": "r²SCAN", "starting_structure": "a calculated one from the Materials Project"}, "ground_state": {"method": "r²SCAN", "program": "dft", "energy_above_hull_meV_per_atom": 31, "magnetic_order": "antiferromagnetic"}, "notes_on_the_results": {"notes": ["Its heat of solution on Fe is −1.56 eV, counted from fcc Al (space group Fm-3m), so dissolving it gives off heat. By these energies the host lies above a mixture of other phases, and so can't grow in equilibrium. The conditions that those would set stand in for its growth, with a chemical potential, counted from the element at 0 K, of −0.37 eV for Fe. The heat would be −1.22 eV on Ir and −1.22 eV on Ir. At saturation the heat on Fe is 0.54 eV, with chemical potentials, counted from the elements at 0 K, of −2.10 eV for Al and −0.37 eV for Fe, in equilibrium with solid FeIr (structure by analogy) and solid Ir₂FeAl from our own calculations. That heat depends on how stable solid FeIr and solid Ir₂FeAl really are, for which only a predicted structure was used. The higher the heat at saturation, the less dissolves. The host lies 31 meV per atom above its competing phases of other formulas, and is taken as level with them for the chemical potentials, which is a convention: setting them by the host and some of those phases could move a heat by many times that much.", "With the Al on Fe, relaxing moves the nearest atoms: 12 Ir by 0.01 Å outwards. The Al stays on the site, and as nearest neighbours has 12 Ir at 2.70 Å. By the cell's stress and the host's bulk modulus, each atom of Al would swell the crystal by 1.1 Å³, or 8% of a mean atom's volume. The Al itself has next to no moment. The cell has a net moment of 3.16 μB.", "On Ir the Al would change the volume by −0.2 Å³, and has 8 Ir at 2.68 Å and 4 Fe at 2.75 Å. On Ir it would change the volume by −0.4 Å³, and has 8 Ir at 2.68 Å and 4 Fe at 2.74 Å.", "No site between the atoms was calculated. Each cell was relaxed again after the Al had been pushed 0.3 Å off its place, so that no symmetry could hold it. That gained no more than 0.02 eV. A lower form may still have been missed. Zero-point motion and the entropy of vibrations are left out.", "The remaining notes are on the crystal's structure and ground state.", "Another structure of this formula, one from the Materials Project in space group I4/mmm, lies 16 meV per atom below the crystal.", "In its magnetic order, a distortion strains the crystal by up to 0.6%, which is averaged out in the structure that is given."]}, "run_times": {"this_property": ["Choice of a supercell: 3 s on 16 vCPUs (AMD EPYC).", "r²SCAN single point (8 atoms, 1,536 k-points, spin-polarised): 13 s on 16 vCPUs (Intel Xeon).", "r²SCAN single point, 5 runs (spin-polarised): from 13 s (8 atoms, 1,536 k-points) to 5.3 min (64 atoms, 192 k-points) on 16 vCPUs (AMD EPYC), summing to 9.6 min.", "r²SCAN relaxation in a fixed cell, 9 runs (64 atoms, 16 k-points, spin-polarised): from 35 s (4 steps) to 3.1 min (5 steps) on 16 vCPUs (AMD EPYC), summing to 13 min.", "Together these used 6.2 vCPU-hours.", "Its runs, timed or not, include those on the perfect crystal, but not any shared ones behind its elements' energies and its competing phases."]}}